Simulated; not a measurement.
{"formula": "Ni3(PO4)2", "space_group": "P2_1/c", "property": "Raman spectrum", "method": {"name": "harmonic modes at Γ, from force constants by displacements in r²SCAN+U, and Raman tensors by perturbation theory in PBEsol, with Placzek's formula for a powder's areas at 532 nm and 300 K, off resonance", "program": "The DFT code, with our own scripts for the modes, their symmetries and their areas", "known_error": "In our tests on 11 magnets with a gap, ten of them with a U, half of 62 measured Raman lines were met within 1.2%, and nine in ten within 3.8%."}, "notes": ["Strongest means of largest area. Widths aren't calculated, and a narrow line may stand taller.", "At third order the DFT code takes a magnet only in a GGA without a U, whose gap is usually far too narrow, and the response may then be several times too large. So the lines' areas, the permittivity and any longitudinal frequency are unsettled, and nothing that rests on them counts as a value.", "Only a few kinds of bond are examined in naming a mode's motion, so it may also stretch others.", "The magnetic order has less symmetry than the atoms, and the modes are averaged over its domains, so any splitting that it causes is left out.", "Scattering by magnons is left out.", "The remaining notes are on the crystal's structure and ground state.", "In our tests on oxides of divalent Mn or Ni, the gap in r²SCAN with a U was mostly too narrow, by up to 1.8 eV.", "r²SCAN+U can choose the wrong magnetic order, or give one to a crystal that really has none."], "caution": "Some of these results are doubtful; see the notes after them.", "structure": {"cell": {"a": 5.833, "b": 4.705, "c": 10.119, "beta": 91.07}, "sites": [["Ni", "2a", 0, 0, 0], ["Ni", "4e", 0.2575, 0.0133, 0.7261], ["P", "4e", 0.249, 0.578, 0.9052], ["O", "4e", 0.0341, 0.7345, 0.838], ["O", "4e", 0.2325, 0.2452, 0.3986], ["O", "4e", 0.2437, 0.6922, 0.0478], ["O", "4e", 0.4489, 0.7003, 0.8269]], "relaxed_in": "r²SCAN+U (U = 2.4 eV on Ni)", "starting_structure": "a measured one from the Crystallography Open Database"}, "values": {"lines_allowed_by_symmetry": 36, "strongest_line_cm-1": null, "strongest_line_percent_of_area": null, "strongest_line_efficiency_1e-9_per_cm_per_sr": null, "total_efficiency_1e-9_per_cm_per_sr": null, "lines": [{"frequency_cm-1": 117, "symmetry": "Bg", "area_percent_of_strongest": null, "kinetic_energy_and_motion": "Ni 59%, O 31%"}, {"frequency_cm-1": 120, "symmetry": "Ag", "area_percent_of_strongest": null, "kinetic_energy_and_motion": "Ni 51%, O 36%"}, {"frequency_cm-1": 156, "symmetry": "Ag", "area_percent_of_strongest": null, "kinetic_energy_and_motion": "Ni 43%, O 43%"}, {"frequency_cm-1": 167, "symmetry": "Bg", "area_percent_of_strongest": null, "kinetic_energy_and_motion": "Ni 61%, O 29%"}, {"frequency_cm-1": 187, "symmetry": "Bg", "area_percent_of_strongest": null, "kinetic_energy_and_motion": "Ni 41%, O 41%, P 18%"}, {"frequency_cm-1": 187, "symmetry": "Ag", "area_percent_of_strongest": null, "kinetic_energy_and_motion": "Ni 75%"}, {"frequency_cm-1": 211, "symmetry": "Bg", "area_percent_of_strongest": null, "kinetic_energy_and_motion": "O 79%, Ni 17%; turns PO₄ groups"}, {"frequency_cm-1": 212, "symmetry": "Ag", "area_percent_of_strongest": null, "kinetic_energy_and_motion": "O 50%, Ni 49%"}, {"frequency_cm-1": 234, "symmetry": "Ag", "area_percent_of_strongest": null, "kinetic_energy_and_motion": "O 63%, Ni 21%, P 16%"}, {"frequency_cm-1": 248, "symmetry": "Bg", "area_percent_of_strongest": null, "kinetic_energy_and_motion": "Ni 40%, O 39%, P 21%"}, {"frequency_cm-1": 278, "symmetry": "Bg", "area_percent_of_strongest": null, "kinetic_energy_and_motion": "O 68%, P 17%, Ni 15%"}, {"frequency_cm-1": 278, "symmetry": "Ag", "area_percent_of_strongest": null, "kinetic_energy_and_motion": "O 60%, Ni 23%, P 17%"}, {"frequency_cm-1": 296, "symmetry": "Ag", "area_percent_of_strongest": null, "kinetic_energy_and_motion": "O 57%, P 28%, Ni 15%; shifts PO₄ groups"}, {"frequency_cm-1": 316, "symmetry": "Ag", "area_percent_of_strongest": null, "kinetic_energy_and_motion": "O 83%; turns PO₄ groups"}, {"frequency_cm-1": 318, "symmetry": "Bg", "area_percent_of_strongest": null, "kinetic_energy_and_motion": "Ni 42%, O 33%, P 24%"}, {"frequency_cm-1": 340, "symmetry": "Bg", "area_percent_of_strongest": null, "kinetic_energy_and_motion": "O 76%; stretches Ni–O"}, {"frequency_cm-1": 344, "symmetry": "Ag", "area_percent_of_strongest": null, "kinetic_energy_and_motion": "O 88%; turns PO₄ groups"}, {"frequency_cm-1": 345, "symmetry": "Bg", "area_percent_of_strongest": null, "kinetic_energy_and_motion": "O 93%; turns PO₄ groups"}, {"frequency_cm-1": 411, "symmetry": "Ag", "area_percent_of_strongest": null, "kinetic_energy_and_motion": "O 92%; bends PO₄ groups"}, {"frequency_cm-1": 418, "symmetry": "Bg", "area_percent_of_strongest": null, "kinetic_energy_and_motion": "O 96%; bends PO₄ groups"}, {"frequency_cm-1": 488, "symmetry": "Ag", "area_percent_of_strongest": null, "kinetic_energy_and_motion": "O 97%; bends PO₄ groups"}, {"frequency_cm-1": 501, "symmetry": "Bg", "area_percent_of_strongest": null, "kinetic_energy_and_motion": "O 97%; bends PO₄ groups"}, {"frequency_cm-1": 547, "symmetry": "Ag", "area_percent_of_strongest": null, "kinetic_energy_and_motion": "O 82%, P 17%; bends PO₄ groups"}, {"frequency_cm-1": 556, "symmetry": "Bg", "area_percent_of_strongest": null, "kinetic_energy_and_motion": "O 81%, P 18%; bends PO₄ groups"}, {"frequency_cm-1": 603, "symmetry": "Ag", "area_percent_of_strongest": null, "kinetic_energy_and_motion": "O 82%, P 17%; bends PO₄ groups"}, {"frequency_cm-1": 617, "symmetry": "Bg", "area_percent_of_strongest": null, "kinetic_energy_and_motion": "O 83%; bends PO₄ groups"}, {"frequency_cm-1": 635, "symmetry": "Ag", "area_percent_of_strongest": null, "kinetic_energy_and_motion": "O 77%, P 22%; bends PO₄ groups"}, {"frequency_cm-1": 649, "symmetry": "Bg", "area_percent_of_strongest": null, "kinetic_energy_and_motion": "O 79%, P 21%; bends PO₄ groups"}, {"frequency_cm-1": 869, "symmetry": "Bg", "area_percent_of_strongest": null, "kinetic_energy_and_motion": "O 68%, P 31%; stretches P–O antisymmetrically"}, {"frequency_cm-1": 879, "symmetry": "Ag", "area_percent_of_strongest": null, "kinetic_energy_and_motion": "O 70%, P 30%; stretches P–O"}, {"frequency_cm-1": 961, "symmetry": "Bg", "area_percent_of_strongest": null, "kinetic_energy_and_motion": "O 90%; stretches P–O"}, {"frequency_cm-1": 963, "symmetry": "Ag", "area_percent_of_strongest": null, "kinetic_energy_and_motion": "O 87%; stretches P–O"}, {"frequency_cm-1": 1046, "symmetry": "Ag", "area_percent_of_strongest": null, "kinetic_energy_and_motion": "O 59%, P 41%; stretches P–O antisymmetrically"}, {"frequency_cm-1": 1053, "symmetry": "Bg", "area_percent_of_strongest": null, "kinetic_energy_and_motion": "O 58%, P 42%; stretches P–O antisymmetrically"}, {"frequency_cm-1": 1081, "symmetry": "Ag", "area_percent_of_strongest": null, "kinetic_energy_and_motion": "O 58%, P 42%; stretches P–O antisymmetrically"}, {"frequency_cm-1": 1083, "symmetry": "Bg", "area_percent_of_strongest": null, "kinetic_energy_and_motion": "O 58%, P 41%; stretches P–O antisymmetrically"}], "optical_modes_by_where_symmetry_allows_them": {"Raman": "18Ag + 18Bg", "infrared": "20Au + 19Bu"}, "mean_electronic_permittivity_in_PBEsol": null}, "ground_state": {"method": "r²SCAN+U", "program": "dft", "energy_above_hull_meV_per_atom": 0, "magnetic_order": "ferrimagnetic", "kind_of_order_is_decided_in_this_method": false}, "notes_on_the_results": {"notes": ["By the unsettled areas, the line of largest area, at 963 cm⁻¹ and of symmetry Ag, has an efficiency of 338 × 10⁻⁹ per cm and steradian, and 13% of the area of all the lines. Together, they have 2517 × 10⁻⁹ per cm and steradian.", "The line at 869 cm⁻¹ is 82% as strong as the strongest, so a small error could make them change places.", "In the vibration at 963 cm⁻¹, with the largest move of an atom taken as 0.1 Å, the first-order changes of length include −0.03 to +0.12 Å for P–O (1.53 to 1.60 Å long, and changing most at 1.54) and −0.07 to +0.01 Å for Ni–O (2.01 to 2.18 Å long, and changing most at 2.05).", "For the three strongest lines by the unsettled areas, the sites with at least 15% of the kinetic energy are: O3 (45%), O4 (21%) and O2 (20%) in the Ag line at 963 cm⁻¹; O1 (66%) and P (31%) in the Bg line at 869 cm⁻¹; P (42%), O4 (39%) and O2 (18%) in the Ag line at 1081 cm⁻¹. An element's sites are numbered in the structure's order.", "With a least direct gap of only 1.07 eV in PBEsol, the Raman strengths are rough, and in our test a gap of 1.2 eV gave ZnO the wrong strongest line. They grow fast as a gap narrows, so any error in the gap shows in them, and a laser of 2.33 eV that is near the real gap, or above it, gives other strengths, by resonance.", "A separate calculation of its harmonic spectrum, by frozen waves, found no imaginary mode at its own wavevectors.", "The remaining notes are on the crystal's structure and ground state.", "The magnetic order is undecided, since the lowest states are too close to rank with confidence.", "The gap depends on the order: in r²SCAN+U and on the same k-points, another state, with opposed spins and no net moment, has a gap that is 0.06 eV wider."]}, "run_times": {"this_property": ["r²SCAN+U finite-difference Γ-point phonons with their ground state (26 atoms, 36 k-points, spin-polarised): 42 min on 16 vCPUs (AMD EPYC).", "PBEsol single point (26 atoms, 36 k-points, spin-polarised): 30 s on 4 vCPUs (AMD EPYC).", "PBEsol single point (26 atoms, 144 k-points, spin-polarised): 23 s on 16 vCPUs (AMD EPYC).", "PBEsol DFPT Raman tensors and χ⁽²⁾ with their ground state (26 atoms, 60 k-points, 144-point k-mesh for the field's response in a reduced basis, spin-polarised): 53 min on 16 vCPUs (AMD EPYC).", "PBEsol single point with band energies, 3 runs (26 atoms, 144 k-points, spin-polarised): from 27 s (bands at 15 k-points) to 72 s (bands at 152 k-points) on 16 vCPUs (AMD EPYC), summing to 2.5 min.", "Together these used 26 vCPU-hours."]}}